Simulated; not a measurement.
{"formula": "Na6SbO5I", "space_group": "F-43m", "property": "relaxed structure and formation energy", "method": {"name": "r²SCAN", "program": "dft", "known_error": "On oxides and halides in our tests, it missed measured formation enthalpies by 0.07 eV per atom and volumes by 1% on average. Its competing phases and elements may have used any of our builds. Put on one zero, their energies agreed within 0.13 meV per atom in nine of ten, but about one magnetic run in fifty ended in another state."}, "notes": ["A learned potential took the relaxation's first steps, and DFT finished it. No distortion of lower symmetry was looked for, except any that an order of spins or orbitals brings, so the crystal may be unstable against one.", "The values with spin–orbit coupling rest on a further run, with no atom moved. All the others leave it out.", "The hull is built from a list of measured and predicted phases of these elements, in the same method. Most of those were relaxed by a learned potential and then loosely by DFT, which in a few left the potential's cell as it was.", "A label such as O1 counts that element's sites, in the structure's order.", "The formation energy is relative to bcc Na, rhombohedral Sb, O₂ molecules and solid I₂.", "Our list of phases has no other structure of this formula, so none was compared.", "The gap in r²SCAN is typically 20 to 30% too narrow, by our tests."], "values": {"formation_energy_eV_per_atom": -1.621, "energy_above_hull_meV_per_atom": 58, "cohesive_energy_eV_per_atom": 3.5, "band_gap_eV": 1.97, "gap_is_direct": false, "least_direct_gap_eV": 2.0, "density_g_per_cm3": 3.28, "volume_Å3_per_atom": 18.17, "magnetic_order": "none", "formation_energy_with_spin_orbit_eV_per_atom": -1.616, "band_gap_with_spin_orbit_eV": 1.96, "least_direct_gap_with_spin_orbit_eV": 1.99, "dimensions_of_bonding": 3, "is_polar": false, "nearest_neighbours_Å": {"Sb–O": 1.88, "Na–O": 2.29, "Na–I": 3.47}, "neighbours": {"Na": "3 O (2 at 2.29 and 1 at 2.31 Å), 4 Na at 3.26 Å, 2 Sb at 3.47 Å and 2 I at 3.47 Å [NaO₃I₂ trigonal bipyramid]", "Sb": "4 O at 1.88 Å [SbO₄ tetrahedron]", "O1": "6 Na at 2.31 Å", "O2": "1 Sb at 1.88 Å and 3 Na at 2.29 Å", "I": "12 Na at 3.47 Å"}, "lowest_mixture_of_other_formulas": [{"formula": "Na5SbO5", "space_group": "C2/c", "share_of_atoms": 0.423, "formation_energy_eV_per_atom": -1.71, "structure_is_by_analogy": true}, {"formula": "Na3SbO4", "space_group": "P2/c", "share_of_atoms": 0.308, "formation_energy_eV_per_atom": -1.829, "structure_is_from": "the Materials Project"}, {"formula": "Na4OI2", "space_group": "I4/mmm", "share_of_atoms": 0.269, "formation_energy_eV_per_atom": -1.457, "structure_is_from": "the Materials Project"}], "energy_above_that_mixture_meV_per_atom": 58}, "structure": {"cell": {"a": 9.813}, "sites": [["Na", "24f", 0.2351, 0, 0], ["Sb", "4c", 0.25, 0.25, 0.25], ["O", "4a", 0, 0, 0], ["O", "16e", 0.3608, 0.3608, 0.3608], ["I", "4d", 0.75, 0.75, 0.75]], "relaxed_in": "r²SCAN", "before_relaxation": {"source": "a calculated one, made by putting other elements into a structure from the Materials Project or the Crystallography Open Database and relaxing it with the learned potential PET-OMat", "space_group": "F-43m", "cell": {"a": 9.967}, "sites": [["Na", "24f", 0.2346, 0, 0], ["Sb", "4c", 0.25, 0.25, 0.25], ["O", "4a", 0, 0, 0], ["O", "16e", 0.3607, 0.3607, 0.3607], ["I", "4d", 0.75, 0.75, 0.75]]}}, "notes_on_the_results": {"notes": ["Through its 3 O and 2 I, Na shares edges with 8 Na, and corners with 15 Na (Na–O/I–Na 90 to 180°) and 2 Sb. Through its 4 O, Sb shares corners with 12 Na.", "No moments survive from a start with parallel spins.", "The band gap is indirect, from W to Γ. The least direct gap lies at Γ."]}, "run_times": {"relaxation_and_ground_state": ["The learned potential PET-MAD, first guess at the structure, which DFT may not use (13 atoms): 15 s on 4 vCPUs (AMD EPYC).", "r²SCAN single point, 3 runs (13 atoms): from 8 s (3×3×3 k-mesh) to 17 s (4×4×4 k-mesh, spin-polarised) on 4 vCPUs (Intel Xeon), summing to 40 s.", "r²SCAN relaxation (13 atoms, 4×4×4 k-mesh, 4 steps): 13 s on 4 vCPUs (Intel Xeon).", "r²SCAN single point with band energies, 2 runs (13 atoms, 4×4×4 k-mesh): 16 s (bands at 12 k-points) and 19 s (bands at 21 k-points) on 4 vCPUs (Intel Xeon).", "r²SCAN+SOC single point with band energies (13 atoms, 3×3×3 k-mesh, bands at 10 k-points): 11 s on 16 vCPUs (Intel Xeon).", "Together these used 9.8 vCPU-minutes."]}}